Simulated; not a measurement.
{"formula": "NiCoCr4S8", "space_group": "F-43m", "property": "electronic permittivity and Born charges", "method": {"name": "HSE06 perturbation theory, with the ions held, on the structure from r²SCAN, in its magnetic order and averaged over that order's domains", "program": "dft", "known_error": "In our tests of HSE06 on 15 magnetic insulators, beside four in which it gave no value or didn't finish, the electronic permittivity was typically 6% from the measured one, and no crystal's mean error was much over 10%, except in two compounds of Eu, whose values were 20 and 51% too high."}, "notes": ["The indices and the reflectance, at normal incidence, hold well below the gap and above the vibrations, and the polarisability is by Clausius and Mossotti's relation.", "Tensors have x along a and y in the plane of a and b, and a Born tensor is that of the atom at its site's listed position, with a row for each direction of the field. An element's sites are numbered in the structure's order.", "The structure's stability wasn't tested in HSE06.", "The remaining notes are on the crystal's structure and ground state.", "r²SCAN's large moments can open a gap in a chalcogenide or pnictide of Fe, Co or Ni that is really a metal, as FeSe is, though a real gap may also be over twice as wide.", "r²SCAN can choose the wrong magnetic order, or give one to a crystal that really has none."], "caution": "Some of these results are doubtful; see the notes after them.", "structure": {"cell": {"a": 9.884}, "sites": [["Ni", "4a", 0, 0, 0], ["Co", "4c", 0.25, 0.25, 0.25], ["Cr", "16e", 0.6251, 0.6251, 0.6251], ["S", "16e", 0.3828, 0.3828, 0.3828], ["S", "16e", 0.8676, 0.8676, 0.8676]], "relaxed_in": "r²SCAN", "starting_structure": "a calculated one from the Materials Project"}, "values": {"electronic_permittivity": 8.64, "refractive_index": 2.94, "principal_refractive_indices": [2.939, 2.939, 2.939], "birefringence": 0.0, "reflectance_below_the_gap": 0.242, "electronic_polarisability_Å3_per_formula_unit": 41.4, "electronic_permittivity_tensor": [[8.64, 0, 0], [0, 8.64, 0], [0, 0, 8.64]], "born_charges_e": [{"site": "Ni", "mean": 1.85}, {"site": "Co", "mean": 1.98}, {"site": "Cr", "mean": 2.46, "tensor": [[2.46, 0.41, 0.41], [0.41, 2.46, 0.41], [0.41, 0.41, 2.46]]}, {"site": "S1", "mean": -1.73, "tensor": [[-1.73, -0.09, -0.09], [-0.09, -1.73, -0.09], [-0.09, -0.09, -1.73]]}, {"site": "S2", "mean": -1.69, "tensor": [[-1.69, -0.08, -0.08], [-0.08, -1.69, -0.08], [-0.08, -0.08, -1.69]]}]}, "ground_state": {"method": "r²SCAN", "program": "dft", "energy_above_hull_meV_per_atom": 2, "magnetic_order": "ferrimagnetic"}, "notes_on_the_results": {"notes": ["Where the gap without exact exchange is narrow or closed, as it is here, HSE06's electronic permittivity can be far off.", "The remaining notes are on the crystal's structure and ground state.", "A distortion to a lower symmetry strains the crystal by up to 1.6% and shifts atoms by up to 0.08 Å, which is averaged out in the structure that is given."]}, "run_times": {"this_property": ["HSE06 single point (14 atoms, 45 k-points, spin-polarised): 80 s on 16 vCPUs (Intel Xeon).", "HSE06 DFPT permittivity and Born charges with their ground state (14 atoms, 45 k-points, further k-points of its own for the field's response, spin-polarised): 9.5 min on 32 vCPUs (Intel Xeon).", "Together these used 5.4 vCPU-hours."]}}